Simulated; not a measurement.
{"formula": "LiV2O2F3", "space_group": "Cc", "property": "band gap", "method": {"name": "HSE06, without phonons or spin–orbit coupling", "program": "dft", "known_error": "In our tests on seven magnetic oxides of Ti or V, HSE06's gap was 0.9 to 2.2 eV wider than the measured one."}, "notes": ["Whether the gap is direct is judged in the zone of the magnetic cell, which is twice as large as the crystal's primitive cell and folds its bands.", "Excitations within a partly filled d shell can absorb light far below this gap.", "The remaining notes are on the crystal's structure and ground state.", "r²SCAN+U can choose the wrong magnetic order, or give one to a crystal that really has none."], "caution": "The crystal's structure or ground state is in some doubt; see the notes after the results.", "structure": {"cell": {"a": 10.481, "b": 5.035, "c": 7.033, "beta": 111.12}, "sites": [["Li", "4a", 0, 0.1156, 0], ["V", "4a", 0.1714, 0.4882, 0.8957], ["V", "4a", 0.2801, 0.0051, 0.1468], ["O", "4a", 0.1711, 0.3268, 0.157], ["O", "4a", 0.2632, 0.1634, 0.8788], ["F", "4a", 0.0987, 0.1788, 0.4834], ["F", "4a", 0.3517, 0.3302, 0.5641], ["F", "4a", 0.4725, 0.1544, 0.2772]], "relaxed_in": "r²SCAN+U (U = 1 eV on V)", "starting_structure": "a calculated one from the Materials Project"}, "values": {"band_gap_eV": 2.63, "gap_type": "indirect", "least_direct_gap_eV": 2.69, "sizes_of_the_largest_moments_within_atomic_spheres_μB": {"V": 1.53}}, "ground_state": {"method": "r²SCAN+U", "program": "dft", "energy_above_hull_meV_per_atom": 59, "band_gap_eV": 1.05, "magnetic_order": "antiferromagnetic"}, "notes_on_the_results": {"notes": ["The remaining notes are on the crystal's structure and ground state.", "Learned potentials relaxed some other structures of this formula and put them higher, and DFT didn't calculate them, so one may still be lower."]}, "run_times": {"this_property": ["HSE06 single point with band energies (32 atoms, 24 k-points, bands at 5 k-points, spin-polarised): 3.1 min on 16 vCPUs (Intel Xeon)."]}}